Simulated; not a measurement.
{"formula": "BaLaIr", "space_group": "R-3m", "property": "optical response and colour of a metal", "method": {"name": "r²SCAN+rVV10", "program": "dft", "known_error": "In our tests on 21 metals, its reflectance near 633 nm missed the measured one by 4 percentage points in the median, but by 19 to 28 in copper, TiN and AuAl₂, and in an earlier test by 38 in VN."}, "notes": ["The spectrum is that of independent particles, without local fields or spin–orbit coupling. The free electrons' damping isn't calculated, but taken as 0.1 eV. The transitions between bands are smeared by 0.1 eV, and their lifetimes, which would smooth peaks and dips, are left out.", "A reflectance is a flat surface's at normal incidence, and the colour is that of its mirror reflection in daylight. They and ε are means over polarisations. The film is free-standing and has that mean ε, and the sunlight is AM1.5G. The sphere is far smaller than the wavelength, and a value for a range is a mean over photon energy. The dip is the lowest clear local minimum from 390 to 750 nm, and its place is only rough.", "Local fields would change ε most for light polarised perpendicular to its layers. r²SCAN+rVV10 misplaces the f levels of La, so the transitions from or to them are unreliable.", "The lowest plasmon is taken as the first energy at which ε₁ rises through zero with an ε₂ under 2, or under 5 if that zero is sharp. The strongest peak of energy loss can lie far higher. Over 8 eV ε₁ often grazes zero, so the plasmon can be many eV wide, and another zero could have counted. Its energy hasn't been tested against measurement."], "structure": {"cell": {"a": 4.309, "c": 42.225}, "sites": [["Ba", "6c", 0, 0, 0.2161], ["La", "6c", 0, 0, 0.3757], ["Ir", "6c", 0, 0, 0.0736]], "relaxed_in": "r²SCAN+rVV10", "starting_structure": "a calculated one from the Alexandria database"}, "values": {"unscreened_plasma_energy_of_free_electrons_eV": 2.63, "least_unscreened_plasma_energy_over_polarisations_eV": 2.33, "polarisation_of_plasmon_and_onset": "across c", "lowest_plasmon_eV": 10.55, "interband_onset_eV": null, "reflectance_percent": {"450 nm": 38, "550 nm": 35, "633 nm": 34, "650 nm": 35}, "permittivity_at_633_nm": {"ε1": 2.8, "ε2": 8.3}, "dip_in_reflectance": {"wavelength_nm": 630, "reflectance_percent": 34}, "interband_ε2": {"0.5 eV": 36, "0.75 eV": 25, "1 eV": 20, "1.25 eV": 18, "1.5 eV": 16, "2 eV": 8.5, "3 eV": 11, "5 eV": 5.0}, "colour_CIELAB": {"L*": 66, "a*": 2, "b*": -3, "C*": 4}, "sunlight_absorbed_by_an_opaque_piece_percent": 54, "daylight_through_a_10_nm_film_percent": 43, "width_of_hyperbolic_range_eV": 0.0, "absorption_of_a_small_sphere_in_water_um2_per_um3": {"400 to 700 nm": 17, "700 to 1350 nm": 9.2}, "mean_interband_ε2_from_800_to_2500_nm": 22}, "ground_state": {"method": "r²SCAN+rVV10", "program": "dft", "energy_above_hull_meV_per_atom": 109, "magnetic_order": "none"}, "notes_on_the_results": {"notes": ["The free electrons' plasma energy is 2.63 eV (2.8 across c and 2.3 along c). The plasmon is given for light polarised across c, where the crystal conducts best. That polarisation's ε₁ first rises through zero at 0.96 eV, but with an ε₂ of 21 that is too damped to count as a plasmon. The lowest zero that is sharp, or has little loss, is the plasmon at 10.55 eV.", "Up to 8 eV, the mean ε₂ of the transitions between bands has local peaks of 12 at 3.7 eV and 3.8 at 6.8 eV. For light polarised across c, the ε₂ of the transitions between bands is already over 1 at 0.3 eV, the lowest energy that is looked at, so no onset is given. A clear window, in which it stays under 1 just above the plasmon, is looked for only where the plasmon lies under 5 eV.", "Between 0.5 and 5 eV, a small sphere of it in water absorbs with its most prominent peak at 1.77 eV, where its cross-section for each volume is 19 μm² per μm³ and ε is −0.54 + 7.0i. By 5 eV that cross-section has risen further, to 107. The sphere's plasmon needs ε₁ near −3.5 and a small ε₂.", "From 0.97 eV to 1.42 eV, ε₁ is negative for one polarisation and positive for another, and that is the widest of several such stretches. But to count as hyperbolic it has to be larger in size than ε₂ in both, and no such range is 0.05 eV wide. Within that stretch it comes nearest at 1.18 eV, where ε is 2.9 + 19i across c and −2.8 + 18i along c."]}, "run_times": {"this_property": ["r²SCAN+rVV10 single point with independent-particle optics (6 atoms, 256 k-points, 143 bands, k·p interpolation between the k-points): 74 s on 4 vCPUs (Intel Xeon)."]}}